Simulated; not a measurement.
{"formula": "Pd7SnSb2As2", "space_group": "I4/mmm", "property": "Bader charges", "method": {"name": "r²SCAN, with Bader's analysis of the density", "program": "our DFT code", "known_error": "In our tests on over 100 crystals, our DFT code's and VASP's mean charges of an element differed by 0.01 e in the median, and by about 0.3 e at most, in perchlorates, where our DFT code's match a calculation with all the electrons."}, "notes": ["Sites are numbered by element in the order of the structure's list, and are given only where an element's atoms differ by 0.05 e or more.", "A Bader charge is not an oxidation state: in a salt it's usually smaller, and in an alloy it also counts how the atoms share the space.", "Our own script averages the atoms' charges, and gives any maximum of the density on a bond between two like atoms of a non-metal or metalloid to those atoms.", "Electrons between the atoms, as in an electride, count as an atom's unless the density has a maximum there.", "The values leave out spin–orbit coupling."], "structure": {"cell": {"a": 3.907, "c": 30.433}, "sites": [["Pd", "2a", 0, 0, 0], ["Pd", "4e", 0, 0, 0.1986], ["Pd", "8g", 0, 0.5, 0.0691], ["Sn", "2b", 0, 0, 0.5], ["Sb", "4e", 0, 0, 0.2863], ["As", "4e", 0, 0, 0.1178]], "relaxed_in": "r²SCAN", "starting_structure": "a calculated one from the Alexandria database"}, "values": {"mean_charges_e": {"Pd": -0.28, "Sn": 0.84, "Sb": 0.42, "As": 0.14}, "charges_of_unlike_sites_e": {"Pd1": -0.38, "Pd2": -0.4, "Pd3": -0.19}, "mean_basin_volumes_Å3": {"Pd": 17.9, "Sn": 15.6, "Sb": 24.8, "As": 20.8}}, "ground_state": {"method": "r²SCAN", "program": "our DFT code", "energy_above_hull_meV_per_atom": 53, "magnetic_order": "none"}, "run_times": {"this_property": ["Our DFT code, r²SCAN single point with Bader charges (12 atoms, 400 k-points): 35 s on 4 vCPUs (AMD EPYC)."]}}